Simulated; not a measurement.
{"formula": "CrAl", "space_group": "Fd-3m", "property": "Bader charges", "method": {"name": "r²SCAN, with Bader's analysis of the density", "program": "our DFT code", "known_error": "In our tests on over 100 crystals, our DFT code's and VASP's mean charges of an element differed by 0.01 e in the median, and by about 0.3 e at most, in perchlorates, where our DFT code's match a calculation with all the electrons."}, "notes": ["A Bader charge is not an oxidation state: in a salt it's usually smaller, and in an alloy it also counts how the atoms share the space.", "Our own script averages the atoms' charges, and gives any maximum of the density on a bond between two like atoms of a non-metal or metalloid to those atoms.", "The remaining notes are on the crystal's structure and ground state.", "r²SCAN puts the magnetic metals Cr, Fe and Co too low in energy beside many of their compounds, so one that has been made can seem unstable, most of all where that element is among its competing phases.", "In an intermetallic compound, boride, carbide or silicide of a transition metal, the gap in r²SCAN can be too wide as well as too narrow.", "r²SCAN can choose the wrong magnetic order, or give one to a crystal that really has none."], "values": {"mean_charges_e": {"Cr": -0.3, "Al": 0.3}, "mean_basin_volumes_Å3": {"Cr": 14.8, "Al": 12.7}}, "structure": {"origin_choice": 2, "cell": {"a": 6.039}, "sites": [["Cr", "8a", 0.125, 0.125, 0.125], ["Al", "8b", 0.375, 0.375, 0.375]], "relaxed_in": "r²SCAN", "starting_structure": "a calculated one from the Alexandria database"}, "ground_state": {"method": "r²SCAN", "program": "our DFT code", "energy_above_hull_meV_per_atom": 65, "magnetic_order": "antiferromagnetic"}, "notes_on_the_results": {"notes": ["The remaining notes are on the crystal's structure and ground state.", "The crystal lies 65 meV per atom above another structure of this formula, one built by analogy with a form of MnAl, in space group Pm-3m."]}, "run_times": {"this_property": ["Our DFT code, r²SCAN single point with Bader charges (4 atoms, 9×9×9 k-mesh, spin-polarised): 19 s on 4 vCPUs (Intel Xeon)."]}}